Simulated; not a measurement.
{"formula": "BaLa2In2S7", "space_group": "Pbam", "property": "relaxed structure and ground state", "method": {"name": "vdW-DF2", "program": "VASP 6.6.1", "in_general": "The crystal is relaxed with density functional theory in VASP, a plane-wave PAW code, using vdW-DF2, a nonlocal van der Waals functional, with spin. DFT starts from a learned potential's guess (PET-MAD or PET-OMat) where that lies near the starting structure, and from the starting structure too where the guess goes far. A few collinear magnetic orders are tried wherever a moment survives, and the relaxation keeps the starting symmetry unless such an order lowers it. All this is at 0 K, for perfectly ordered crystals, without zero-point energy, spin–orbit coupling or a Hubbard U. VASP gives the energies, forces and stresses, and our own optimiser moves the atoms and the cell, with the stress corrected for the finite cutoff."}, "values": {"volume_Å3_per_atom": 26.93, "density_g_per_cm3": 4.47, "formation_energy_eV_per_atom": -1.694, "band_gap_eV": 1.15, "least_direct_gap_eV": 1.15, "magnetic_order": "none"}, "structure": {"cell": {"a": 12.018, "b": 12.892, "c": 4.171}, "sites": [["Ba", "2a", 0, 0, 0], ["La", "4g", 0.1176, 0.3551, 0], ["In", "4h", 0.2108, 0.6217, 0.5], ["S", "2d", 0, 0.5, 0.5], ["S", "4g", 0.1408, 0.7155, 0], ["S", "4h", 0.0844, 0.1952, 0.5], ["S", "4h", 0.2139, 0.9379, 0.5]], "relaxed_in": "vdW-DF2", "starting_structure": "a calculated one from the Open Quantum Materials Database", "before_relaxation": {"space_group": "Pbam", "cell": {"a": 11.69, "b": 12.489, "c": 4.09}, "sites": [["Ba", "2a", 0, 0, 0], ["La", "4g", 0.1188, 0.3562, 0], ["In", "4h", 0.2098, 0.622, 0.5], ["S", "2d", 0, 0.5, 0.5], ["S", "4g", 0.1402, 0.7166, 0], ["S", "4h", 0.0841, 0.1959, 0.5], ["S", "4h", 0.2139, 0.9366, 0.5]]}}, "notes_on_the_results": {"notes": ["Relaxed BaLa₂In₂S₇: space group Pbam, 24 atoms in the primitive cell, 26.93 Å³ per atom, 4.47 g/cm³", "Neighbours: Ba has 10 S (4 at 3.41, 4 at 3.42 and 2 at 4.04 Å). La has 8 S at 2.96 to 3.42 Å. In has 5 S (4 at 2.54 to 2.64 and 1 at 2.98 Å). S1 has 2 In at 2.98 Å and 4 La at 3.14 Å. S2 has 2 In at 2.55 Å (110° apart), 2 La at 3.24 and 3.42 Å and 1 Ba at 4.04 Å. S3 and S4 have 1 In at 2.54 to 2.64 Å, 2 La at 2.96 to 3.10 Å and 2 Ba at 3.41 to 3.42 Å.", "Formation energy: −1.694 eV per atom, from bcc Ba (space group Im-3m), double hcp La (space group P6_3/mmc), tetragonal In (space group I4/mmm) and orthorhombic S₈ (space group Fddd).", "Magnetism: no moments survive from a start with parallel spins.", "Band gap (vdW-DF2): 1.15 eV, direct, at Γ."]}, "run_times": {"this_calculation": ["The learned potential PET-MAD, first guess at the structure, which DFT may not use (24 atoms): 12 s on 4 vCPUs (AMD EPYC).", "VASP, vdW-DF2 single point, 2 runs (24 atoms): 6.8 min (8 k-points, spin-polarised, light settings) and 12 min (32 k-points) on 32 vCPUs (AMD EPYC).", "The learned potential PET-OMat, finite-difference Hessian to precondition DFT's relaxation (24 atoms): 9 s on 4 vCPUs (Intel Xeon).", "VASP, vdW-DF2 relaxation (24 atoms, 8 k-points, 5 steps): 17 min on 32 vCPUs (AMD EPYC).", "VASP, vdW-DF2 single point with band energies (24 atoms, 20 k-points, bands at 58 k-points): 13 min on 32 vCPUs (AMD EPYC).", "Together these used 26 vCPU-hours."]}}